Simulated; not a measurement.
{"material": "amorphous SiO₂/largely crystalline HfO₂ with an oxide layer of 75% Tb and 25% Ti", "family": "dipole layers between amorphous silica and largely crystalline hafnia", "design": {"dopant": "Ti", "codopant": "Tb", "share": 75}, "added_cations_1e14_per_cm2": {"Tb": 5.44, "Ti": 1.81}, "method": "Learned potentials made this structure. NEP89 quenched the two films, and PET-MAD relaxed them, and then, with every mass set to 25 u, melted the middle of the stack at 5000 K, held it at 3200 K for 4.5 ps, cooled it to 1400 K in 9 ps and then to 100 K, and relaxed it. r²SCAN in our DFT code at 500 eV (PAW, Γ point, dipole correction) then relaxed it for up to 12 steps, towards 0.12 eV/Å. Atoms tagged 0 stayed where the potentials put them, and those tagged 2 moved as one body. The undoped stacks' and crystalline oxides' values were calculated beforehand in our DFT code, with the same PAW files. A threshold shift is the vacuum step of a blank, which is the same stack with a layer of HfO₂, less this stack's. The learned potential is poor for open 4f shells, so it melted Y in place of Tb, and only the DFT relaxation tells the two apart. There Tb is trivalent, with its 4f electrons held in the core, so their levels are left out of the gap.", "check_against_measurements": "This method missed its check: for six elements, differences between mean shifts were 0.32 V off, where 0.25 was allowed and predicting no change gives 0.44. That supports a large change's direction, and not its size. The other quantities are unchecked. No measured shift was compared for Tb. Measured with Ti alone, in other stacks: about +0.25 V for 1 nm of its oxide (Maeng et al., Applied Physics Letters 96, 082905, 2010).", "limits": "There is no silicon channel, gate metal or fixed charge, and the layer was put at the interface by hand. The potentials have no explicit long-range electrostatics. PET-MAD's energies favour large dipoles more than r²SCAN's do, so it probably exaggerates differences between layers. The slab's free faces can set its gap. The melt's height is fixed by an assumed volume for each oxide, which the added thickness mostly repeats.", "note": "This is one small glass. Its step scatters from glass to glass by 0.6 to 1.2 V, depending on the layer, so only the mean of many is a prediction. A state's shares are as our DFT code divides it among the atoms, and another division would give other shares.", "caution": "Some of these results are doubtful; see the notes after them.", "zero_of_the_shifts": "The blank only adds HfO₂ to HfO₂, which should shift nothing, yet its vacuum step lies 0.26 ± 0.05 V from that of the stack with no layer, for an unknown cause. So the zero of these shifts is unsure by about that much, and those from the blank were mostly more negative than the measured ones. This layer's mean shift is negative from the blank and positive from the stack with no layer, so the calculation doesn't show which way it moves a threshold.", "threshold_shift_of_all_cells_V": {"mean": -0.257, "standard_error": 0.068, "cells": 128, "mean_from_the_stack_with_no_layer": 0.008}, "r2SCAN": {"vacuum_step_hafnia_less_silica_eV": -0.56, "slab_gap_eV": 3.592, "highest_filled_state_shares": {"O": 0.95, "Si": 0.0, "Hf": 0.03, "Tb": 0.02, "Ti": 0.0}, "lowest_empty_state_shares": {"O": 0.21, "Si": 0.01, "Hf": 0.01, "Tb": 0.01, "Ti": 0.76}, "threshold_shift_V": -1.048, "largest_force_left_eV_per_angstrom": 0.095, "dopants": {"Tb": {"effective_coordination_number": 5.23, "oxygen_bond_angstrom": 2.294, "share_of_its_oxygens_on_Si": 0.33, "share_of_its_oxygens_on_Hf": 0.59}, "Ti": {"effective_coordination_number": 3.88, "oxygen_bond_angstrom": 1.847, "share_of_its_oxygens_on_Si": 0.29, "share_of_its_oxygens_on_Hf": 0.43}}, "Si_O_Si_bridges": 44, "oxygens_on_one_Si": 8, "O_O_bonds": 0}, "structure_from_the_learned_potentials": {"cell_angstrom": [10.5, 10.5, 29.0], "elements": "O O O Si O Si O Si O O O Si Si O Si O Si O O Si O O O Si Si O O O Si Si O Si O Si O Si O Si O Si O O Si O Si O O O O Si O O O O O O O O O O Si O Si O Si O O O O O Si O Hf Hf O Hf O O O O O O Hf O Hf Hf O Hf O Hf O O O O O Hf Hf Hf O O Hf O Hf O O O O Hf Hf O O O Hf O O O Hf O O Hf O O O Hf O O O O O O Hf O Hf O O O Hf O O Hf O O Hf O Tb O O O Ti Tb Tb O Ti Tb O O O O Tb O Tb O O O O", "tags": "111010011010001111101001000000111001010101100100101101010011110010001110222112122122121111221112111212121121212122121122212221212111212212121221111111111111111111111", "positions_angstrom": [[2.468, 5.81, 9.852], [5.691, 1.324, 12.067], [4.823, 0.132, 9.815], [3.048, 6.274, 8.426], [5.753, 5.824, 9.893], [3.704, 4.766, 5.96], [3.866, 1.414, 7.471], [5.179, 10.492, 11.409], [1.05, 9.401, 12.209], [5.513, 8.206, 5.346], [7.456, 6.726, 11.587], [8.765, 9.824, 6.278], [5.03, 0.634, 8.288], [2.208, 0.648, 5.522], [2.481, 9.327, 11.395], [6.225, 9.267, 11.857], [5.681, 7.199, 8.973], [8.894, 8.74, 11.427], [8.292, 1.492, 9.846], [8.962, 6.721, 6.47], [2.25, 5.475, 12.45], [8.94, 5.704, 7.749], [10.147, 10.12, 5.434], [2.023, 6.517, 11.215], [7.987, 1.631, 8.265], [7.657, 6.452, 5.499], [0.04, 3.918, 8.907], [5.44, 9.821, 7.396], [5.764, 9.775, 5.789], [8.961, 4.293, 8.546], [3.692, 10.14, 12.089], [7.341, 8.289, 11.167], [1.379, 1.651, 8.891], [3.611, 1.467, 5.87], [2.461, 5.691, 5.357], [7.016, 4.917, 13.75], [8.666, 0.412, 7.468], [9.457, 0.92, 10.784], [1.766, 6.825, 7.604], [1.121, 0.033, 8.986], [6.324, 6.992, 7.543], [8.089, 4.567, 9.909], [2.053, 3.823, 12.421], [6.371, 1.542, 8.338], [6.106, 6.777, 5.938], [1.194, 1.198, 13.955], [8.414, 3.063, 7.616], [5.112, 5.533, 5.534], [2.251, 9.794, 9.871], [1.471, 6.856, 5.995], [6.708, 8.265, 9.654], [10.258, 10.352, 9.849], [4.819, 0.511, 5.194], [3.13, 3.114, 13.387], [8.879, 8.308, 6.875], [6.682, 4.439, 12.176], [3.632, 4.993, 7.581], [3.628, 3.132, 5.548], [2.994, 7.785, 11.466], [10.434, 2.233, 10.996], [10.3, 8.245, 12.148], [5.988, 6.014, 14.328], [1.202, 9.896, 5.94], [1.726, 8.403, 5.461], [6.999, 5.34, 10.854], [1.096, 9.805, 7.545], [4.09, 7.516, 8.624], [7.354, 10.024, 5.462], [9.16, 0.706, 12.342], [2.082, 3.414, 10.825], [0.898, 2.882, 9.846], [10.402, 6.494, 5.728], [4.026, 9.426, 23.372], [9.282, 9.421, 23.384], [5.172, 0.672, 23.806], [2.679, 9.219, 19.607], [4.118, 9.569, 18.276], [0.246, 2.42, 21.988], [9.631, 5.925, 19.113], [5.498, 5.924, 21.987], [5.168, 4.175, 23.801], [6.953, 7.789, 20.119], [4.021, 5.922, 23.372], [8.028, 2.421, 21.801], [7.95, 9.754, 19.641], [1.363, 0.672, 22.27], [4.527, 7.093, 16.89], [5.444, 7.917, 18.334], [0.864, 2.349, 18.394], [0.206, 7.46, 18.222], [0.249, 9.422, 21.989], [8.023, 5.924, 21.801], [1.869, 0.546, 20.114], [1.74, 5.977, 18.091], [6.794, 4.195, 20.119], [1.358, 7.671, 22.266], [5.718, 2.568, 19.418], [4.806, 0.501, 16.868], [10.048, 9.788, 16.035], [2.732, 0.677, 23.745], [2.469, 2.443, 19.632], [10.425, 7.667, 23.799], [7.757, 5.903, 19.654], [5.168, 7.673, 23.803], [3.956, 2.044, 15.73], [6.639, 0.807, 20.134], [7.986, 0.673, 23.763], [8.016, 9.784, 16.34], [4.023, 2.422, 23.374], [4.045, 1.602, 18.675], [2.771, 5.919, 21.783], [8.785, 1.152, 17.263], [1.359, 4.17, 22.267], [2.777, 9.433, 21.784], [1.504, 4.228, 20.149], [5.503, 9.425, 21.993], [7.789, 2.578, 16.217], [1.683, 0.924, 16.418], [2.728, 4.174, 23.74], [9.28, 2.418, 23.384], [0.243, 5.92, 21.984], [1.302, 9.203, 18.054], [7.983, 7.673, 23.757], [6.614, 4.173, 22.283], [10.425, 4.169, 23.802], [6.611, 9.713, 17.914], [2.776, 2.42, 21.783], [8.526, 5.338, 14.153], [2.729, 7.674, 23.735], [6.81, 6.328, 17.989], [0.128, 0.487, 17.851], [0.568, 3.733, 13.092], [9.277, 5.919, 23.383], [9.15, 2.227, 14.679], [7.982, 4.172, 23.757], [8.032, 9.43, 21.802], [2.911, 5.724, 19.672], [10.429, 0.67, 23.804], [1.43, 7.619, 20.109], [6.618, 0.674, 22.287], [6.574, 0.73, 15.626], [5.502, 2.423, 21.993], [6.613, 7.674, 22.284], [4.049, 7.45, 19.727], [4.549, 7.674, 14.937], [8.631, 4.179, 16.989], [4.029, 4.002, 19.561], [2.292, 7.478, 14.739], [2.138, 2.294, 15.314], [0.674, 5.966, 14.517], [5.15, 2.215, 13.873], [7.133, 8.257, 15.554], [10.178, 2.007, 13.319], [1.474, 9.544, 15.014], [8.916, 8.556, 18.114], [6.264, 2.467, 17.592], [9.653, 0.13, 19.592], [10.195, 7.785, 13.663], [7.969, 6.318, 16.08], [6.685, 3.525, 14.622], [0.214, 4.34, 17.737], [0.481, 7.052, 11.213], [10.226, 6.516, 16.45], [1.36, 3.855, 15.819], [3.973, 9.79, 15.509]]}, "structure_after_r2SCAN": {"cell_angstrom": [10.5, 10.5, 29.0], "elements": "O O O Si O Si O Si O O O Si Si O Si O Si O O Si O O O Si Si O O O Si Si O Si O Si O Si O Si O Si O O Si O Si O O O O Si O O O O O O O O O O Si O Si O Si O O O O O Si O Hf Hf O Hf O O O O O O Hf O Hf Hf O Hf O Hf O O O O O Hf Hf Hf O O Hf O Hf O O O O Hf Hf O O O Hf O O O Hf O O Hf O O O Hf O O O O O O Hf O Hf O O O Hf O O Hf O O Hf O Tb O O O Ti Tb Tb O Ti Tb O O O O Tb O Tb O O O O", "tags": "111010011010001111101001000000111001010101100100101101010011110010001110222112122122121111221112111212121121212122121122212221212111212212121221111111111111111111111", "positions_angstrom": [[2.458, 5.859, 9.862], [5.691, 1.312, 11.998], [4.778, 0.108, 9.788], [3.048, 6.274, 8.426], [5.734, 5.834, 9.835], [3.704, 4.766, 5.96], [3.866, 1.414, 7.471], [5.147, 10.484, 11.375], [0.976, 9.435, 12.208], [5.513, 8.206, 5.346], [7.446, 6.732, 11.517], [8.765, 9.824, 6.278], [5.03, 0.634, 8.288], [2.208, 0.648, 5.522], [2.427, 9.351, 11.427], [6.142, 9.222, 11.829], [5.67, 7.218, 8.958], [8.839, 8.794, 11.322], [8.28, 1.5, 9.836], [8.962, 6.721, 6.47], [2.166, 5.482, 12.441], [8.94, 5.704, 7.749], [10.147, 10.12, 5.434], [1.987, 6.548, 11.229], [7.987, 1.631, 8.265], [7.657, 6.452, 5.499], [0.04, 3.918, 8.907], [5.44, 9.821, 7.396], [5.764, 9.775, 5.789], [8.961, 4.293, 8.546], [3.649, 10.186, 12.084], [7.298, 8.297, 11.125], [1.381, 1.636, 8.886], [3.611, 1.467, 5.87], [2.461, 5.691, 5.357], [6.727, 4.878, 13.635], [8.666, 0.412, 7.468], [9.427, 0.906, 10.776], [1.766, 6.825, 7.604], [1.107, 0.024, 8.991], [6.324, 6.992, 7.543], [8.084, 4.565, 9.897], [1.888, 3.848, 12.394], [6.371, 1.542, 8.338], [6.106, 6.777, 5.938], [0.918, 1.279, 13.911], [8.414, 3.063, 7.616], [5.112, 5.533, 5.534], [2.216, 9.764, 9.885], [1.471, 6.856, 5.995], [6.679, 8.302, 9.612], [10.234, 10.349, 9.832], [4.819, 0.511, 5.194], [2.886, 3.07, 13.367], [8.879, 8.308, 6.875], [6.516, 4.437, 12.049], [3.632, 4.993, 7.581], [3.628, 3.132, 5.548], [2.955, 7.812, 11.539], [10.419, 2.198, 10.972], [10.212, 8.292, 12.094], [5.739, 6.034, 14.174], [1.202, 9.896, 5.94], [1.726, 8.403, 5.461], [6.964, 5.346, 10.798], [1.096, 9.805, 7.545], [4.09, 7.516, 8.624], [7.354, 10.024, 5.462], [9.044, 0.735, 12.317], [2.026, 3.445, 10.806], [0.876, 2.864, 9.832], [10.402, 6.494, 5.728], [3.452, 9.532, 23.11], [8.709, 9.528, 23.122], [4.599, 0.779, 23.544], [2.15, 9.312, 19.36], [3.612, 9.666, 18.073], [-0.327, 2.527, 21.726], [9.113, 6.087, 18.938], [4.925, 6.031, 21.725], [4.595, 4.282, 23.54], [6.425, 7.894, 19.854], [3.448, 6.029, 23.11], [7.455, 2.528, 21.539], [7.412, 9.844, 19.378], [0.79, 0.779, 22.008], [4.08, 7.234, 16.599], [4.93, 8.01, 18.09], [0.293, 2.448, 18.202], [-0.31, 7.577, 18.004], [-0.324, 9.529, 21.727], [7.45, 6.031, 21.539], [1.311, 0.637, 19.822], [1.244, 6.122, 17.862], [6.235, 4.312, 19.869], [0.785, 7.778, 22.004], [5.198, 2.664, 19.226], [4.403, 0.59, 16.776], [9.614, 9.964, 15.813], [2.159, 0.784, 23.483], [1.934, 2.538, 19.387], [9.852, 7.774, 23.538], [7.225, 5.998, 19.392], [4.595, 7.78, 23.541], [3.608, 2.185, 15.723], [6.114, 0.882, 19.886], [7.413, 0.78, 23.501], [7.582, 9.884, 16.091], [3.45, 2.529, 23.112], [3.554, 1.669, 18.543], [2.198, 6.026, 21.521], [8.272, 1.191, 17.16], [0.786, 4.277, 22.005], [2.204, 9.54, 21.522], [0.948, 4.337, 19.873], [4.93, 9.532, 21.731], [7.377, 2.671, 16.104], [1.352, 1.0, 16.38], [2.155, 4.281, 23.478], [8.707, 2.525, 23.122], [-0.33, 6.026, 21.722], [0.83, 9.269, 17.76], [7.41, 7.78, 23.496], [6.04, 4.28, 22.021], [9.852, 4.276, 23.54], [6.085, 9.805, 17.643], [2.202, 2.527, 21.522], [8.232, 5.277, 14.066], [2.156, 7.781, 23.473], [6.303, 6.444, 17.733], [-0.345, 0.579, 17.669], [0.368, 3.818, 12.99], [8.704, 6.026, 23.121], [8.893, 2.354, 14.674], [7.409, 4.279, 23.495], [7.459, 9.537, 21.54], [2.392, 5.82, 19.436], [9.856, 0.776, 23.542], [0.879, 7.744, 19.862], [6.044, 0.781, 22.025], [6.178, 0.853, 15.406], [4.929, 2.53, 21.732], [6.04, 7.78, 22.022], [3.518, 7.533, 19.466], [4.248, 7.804, 14.637], [8.088, 4.296, 16.937], [3.482, 4.102, 19.3], [1.99, 7.565, 14.571], [1.828, 2.386, 15.288], [0.427, 6.01, 14.442], [4.856, 2.014, 13.832], [6.663, 8.402, 15.25], [9.928, 2.112, 13.306], [1.147, 9.616, 14.963], [8.368, 8.626, 17.774], [5.798, 2.458, 17.429], [9.182, 0.064, 19.377], [9.941, 7.854, 13.584], [7.537, 6.463, 15.855], [6.304, 3.504, 14.468], [-0.291, 4.466, 17.611], [0.448, 7.096, 11.201], [9.79, 6.585, 16.259], [1.011, 3.944, 15.751], [3.655, 9.953, 15.276]]}, "notes_on_the_results": {"known_limit": "Where our DFT code holds a lanthanide's 4f shell in the core, it uses pslibrary's PAW files with an added f projector. That projector was set by agreement with VASP, so a repeat in VASP isn't wholly independent. "}, "run_times": ["melt and quench of 2 cells with the learned potential PET-MAD, 64 runs (165 atoms): 2,053 to 5,616 s each on 4 vCPUs (AMD EPYC, Intel Xeon).", "r²SCAN relaxation in our DFT code, 128 runs (165 atoms): 130 to 933 s each on 16 vCPUs (AMD EPYC, Intel Xeon).", "HSE06 single point in our DFT code, 4 runs (165 atoms): 661 to 766 s each on 16 vCPUs (AMD EPYC)."]}